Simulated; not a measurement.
{"formula": "Ca3Ti2O7", "space_group": "Cmc2_1", "property": "point defect", "of": {"defect": "interstitial O"}, "method": {"name": "r²SCAN supercell at one k-point, searched from several starting structures in PBEsol, corrected for its size, and set against HSE06's band edges", "program": "VASP 6.6.1, with our DFT code for the band edges and the permittivity, and pydefect 0.10.1 for the correction", "known_error": "This sort of defect wasn't checked systematically, but donors' levels deeper than 0.1 eV were 0.4 eV from measured ones on average, and anion vacancies' 0.6 eV; formation energies were 0.5 eV off for Schottky and Frenkel pairs, nearly all in halides, and a like calculation of neutral oxygen vacancies was 0.8 eV off."}, "notes": ["Charges from +2 to −2 were calculated, in a supercell of 96 atoms whose images lie 10.9 Å apart. There, at one mean-value k-point, away from Γ, VASP relaxed 16 defect structures with PBEsol, and then, with r²SCAN, the best at each charge that the defect held. A relaxation stops, often at its first step in the second functional, once it is predicted to gain under 4 meV more in the first or 8 meV in the second, and that gain is counted. One that runs out of steps may have up to 50 meV left. The size correction (after Kumagai and Oba) uses a static permittivity of 25 to 100 by axis.", "The remaining notes are on the crystal's structure and ground state.", "The gap in r²SCAN is typically 20 to 30% too narrow, by our tests."], "structure": {"cell": {"a": 19.385, "b": 5.406, "c": 5.451}, "sites": [["Ca", "4a", 0, 0.2462, 0], ["Ca", "8b", 0.1876, 0.2415, 0.0761], ["Ti", "8b", 0.0996, 0.2499, 0.5438], ["O", "4a", 0, 0.3215, 0.5516], ["O", "8b", 0.0843, 0.0388, 0.2446], ["O", "8b", 0.1121, 0.4601, 0.824], ["O", "8b", 0.1976, 0.1861, 0.5164]], "relaxed_in": "r²SCAN", "starting_structure": "a calculated one from the Materials Project"}, "values": {"host_band_gap_eV": 4.06, "stable_charges": [2, 1, 0, -2], "transition_levels": [{"charges": "+2/+1", "above_valence_band_eV": 0.63, "below_conduction_band_eV": 3.43}, {"charges": "+1/0", "above_valence_band_eV": 0.96, "below_conduction_band_eV": 3.1}, {"charges": "0/-2", "above_valence_band_eV": 2.69, "below_conduction_band_eV": 1.37}], "formation_energy_with_fermi_level_at_valence_band_top_eV": {"+2": 0.14, "+1": 0.77, "0": 1.73, "-1": 4.66, "-2": 7.1}, "formation_energy_with_fermi_level_in_mid_gap_eV": 1.73, "growth_for_these_energies": {"favours_the_defect": "most", "chemical_potentials_from_elements_at_0_K_eV": {"O": -1.1}, "in_equilibrium_with": ["the phases into which the crystal would decompose, in its place", "O₂ gas at 1000 K and 1 bar"]}, "opposite_growth": {"chemical_potentials_from_elements_at_0_K_eV": {"O": -5.16}, "in_equilibrium_with": ["the phases into which the crystal would decompose, in its place", "solid Ca₂TiO₄ (structure by analogy)", "solid TiO from the Materials Project"], "adds_to_formation_energy_eV": 4.06}, "unpaired_electrons": {"+2": 0, "+1": 1, "0": 0, "-2": 0}, "capture_of_a_carrier": {"charge_before": -2, "captures": "hole", "zero_phonon_line_eV": 2.44, "relaxation_energy_eV": 1.18, "mean_phonon_energy_meV": 48, "huang_rhys_factor": 24.7, "classical_barrier_to_nonradiative_capture_eV": 0.34, "emission_peak_if_radiative_eV": 1.26, "emission_width_at_300_K_eV": 0.66}}, "ground_state": {"method": "r²SCAN", "program": "our DFT code", "energy_above_hull_meV_per_atom": 11, "magnetic_order": "none"}, "notes_on_the_results": {"notes": ["Aligned by the mean electrostatic potential, HSE06's valence-band top lies 0.70 eV below r²SCAN's, and its conduction-band bottom 0.47 eV above r²SCAN's, whose gap is 2.89 eV with the supercell's settings. Unless it is said below, a deep level stays put while those edges move, so its depth changes by that edge's shift.", "The level (0/−2) takes more than one electron at once (negative U), and there the charge −1 lies 0.24 eV higher.", "At a charge of −2, it has 4 Ca at 2.15 to 2.19 Å and 2 O at 2.54 to 2.62 Å, and one O atom has moved 0.8 Å away from it. At a charge of 0, it has 1 O at 1.47 Å. At a charge of +1, with one unpaired electron and 52% of the atoms' spin on two O, it has 1 O at 1.43 Å. At a charge of +2, it has 2 O at 1.47 to 1.52 Å.", "These energies put the crystal 11 meV per atom above its competing phases of other formulas, which is within the functional's error, so it is taken as level with them, which narrows the chemical potentials' range or fixes them. From its element at 0 K, whatever else that would form, it costs 1.10 eV less.", "At a charge of −2 the defect can capture a hole from the valence-band top, which frees 2.44 eV. The atoms then move, by 2.9 amu^½ Å in mass-weighted distance, and give 1.18 eV to phonons, so the emission peaks at 1.26 eV. Of that relaxation, 0.33 eV is the correction for the cell's size, mostly for the ions' polarisation beyond it. The motion and its forces are only those within the cell. By the forces that set off that motion, the phonons' mean energy is 48 meV, and so the Huang–Rhys factor is 25. That makes the band 0.56 eV wide at half its height in the cold, and 0.66 eV at 300 K. The two states' parabolas cross 0.34 eV up, which is the classical barrier to capture without light. Any error in HSE06's gap passes into these energies. This capture is at the level (−1/−2), 2.44 eV above the valence-band top and 1.62 eV below the conduction-band bottom. That isn't among the levels above, since the state at a charge of −1 misses being stable by 0.24 eV where it comes nearest. In that state, with one unpaired electron and 89% of the atoms' spin on two O, it has 1 O at 2.13 Å and 4 Ca at 2.22 to 2.40 Å. Stiff modes rule the phonons' mean energy, so the Huang–Rhys factor is a lower bound. The hole is taken from its band's edge, though by this method it first traps itself in this crystal, by 0.65 eV, which would lower the zero-phonon line by as much. In our tests in GaN, this method's emission peaks were 0.15 to 0.9 eV too low.", "O₂ is taken as no richer than at 1000 K and 1 bar, and all else is at 0 K. With the Fermi level less than 0.51 eV below the conduction-band bottom its energy is below zero, so it would form until it had pushed the Fermi level back.", "The level (+2/+1) lies inside r²SCAN's own valence band, and would leave the gap if it moved with that edge to HSE06's. By this method, the last hole at a charge of +2 is bound hardly more deeply, if at all, than one that traps itself in the perfect crystal, which gains 0.65 eV with its self-interaction avoided. So it may belong or pass to the host, and that charge may not be stable. Each charge's spin was chosen in PBEsol, at a k-point that splits degenerate levels, so a higher one may be the true one. Only its likeliest places were calculated, so a lower one may have been missed. Only the nearest neighbours are listed, so longer bonds may be left out. In such a compound of Ti, HSE06's gap may be too wide as well as too narrow, and the levels' depths err with it. The edges' error also passes into the formation energies of charged states, and of those with a shallow or localised carrier."]}, "run_times": {"this_property": ["Our DFT code, r²SCAN single point (24 atoms, 36 k-points): 16 s on 4 vCPUs (AMD EPYC).", "Our DFT code, HSE06 single point with band energies (24 atoms, 36 k-points, bands at 3 k-points): 1.9 min on 16 vCPUs (AMD EPYC).", "Our DFT code, r²SCAN single point with band energies (24 atoms, 72 k-points, bands at 4 k-points): 28 s on 4 vCPUs (AMD EPYC).", "Our DFT code, r²SCAN DFPT Γ-point phonons, permittivity and Born charges with their ground state (24 atoms, 75 k-points, further k-points of its own for the field's response): 2.0 min on 16 vCPUs (AMD EPYC).", "pydefect, finite-size charge corrections, 17 runs: 2 to 4 s each on 4 vCPUs (Intel Xeon), summing to 36 s.", "Its runs, timed or not, include those on the perfect crystal, and any on an element, but not those behind its hull of competing phases."]}}